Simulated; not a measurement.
{"formula": "C14H26AuF6N10Ni2O4P", "space_group": "P-1", "property": "effective masses", "method": {"name": "r²SCAN+rVV10 without spin–orbit coupling or phonons, as the bare bands' conductivity masses, averaged over each edge's carriers at 300 K", "program": "The DFT code and BoltzTraP2 26.3.1"}, "notes": ["A carrier's mass is the harmonic mean over directions.", "The distance to the next band is the least at one k-point, among the states within 0.1 eV of the edge.", "The moments are held in their order, which a real crystal may have lost at 300 K. Another order, even of nearly the same energy, can halve or double a heavy mass.", "Values are capped at 50 mₑ. A heavier mass is only rough, and the interpolation's noise can make it far too light.", "Coordinates of k are in the reciprocal axes of the conventional cell.", "The remaining notes are on the crystal's structure and ground state.", "Without a U, the gap in r²SCAN+rVV10 of a compound with moments on an open d shell can be several times too narrow.", "r²SCAN+rVV10 can choose the wrong magnetic order, or give one to a crystal that really has none."], "caution": "Some of these results are doubtful; see the notes after them.", "values": {"electron_mass_mₑ": "over 50", "electron_masses_by_direction_mₑ": {"at 2° from [110]": "over 50", "at 2° from [1−10]": "over 50", "normal to the ab plane": "over 50"}, "electron_density_of_states_mass_mₑ": 19, "effective_density_of_conduction_states_at_300_K_per_cm3": 2.1e+21, "conduction_bottom_at": "zone-boundary point k = (0.5, 0, 0)", "distance_to_the_next_conduction_band_of_its_spin_eV": 0.33, "hole_mass_mₑ": 10, "hole_masses_by_direction_mₑ": {"at 12° from a": 5.5, "at 15° from the normal to the ac plane": 9.2, "normal to the ab plane": "over 50"}, "hole_density_of_states_mass_mₑ": 6.1, "effective_density_of_valence_states_at_300_K_per_cm3": 3.8e+20, "valence_top_at": "zone-boundary point k = (0.5, 0.5, 0)", "distance_to_the_next_valence_band_of_its_spin_eV": 0.15}, "structure": {"cell": {"a": 7.02, "b": 7.044, "c": 14.215, "alpha": 77.53, "beta": 76.34, "gamma": 76.52}, "sites": [["Ni", "2i", 0.339, 0.3355, 0.1837], ["Au", "1a", 0, 0, 0], ["C", "2i", 0.096, 0.5572, 0.3397], ["C", "2i", 0.1315, 0.1079, 0.0811], ["C", "2i", 0.151, 0.149, 0.882], ["C", "2i", 0.2766, 0.653, 0.2918], ["C", "2i", 0.3763, 0.8332, 0.6925], ["C", "2i", 0.4055, 0.5837, 0.9994], ["C", "2i", 0.4608, 0.6303, 0.6639], ["P", "1b", 0, 0, 0.5], ["O", "2i", 0.2744, 0.5834, 0.0766], ["O", "2i", 0.3982, 0.7068, 0.9214], ["N", "2i", 0.0703, 0.4305, 0.2749], ["N", "2i", 0.2117, 0.1768, 0.1236], ["N", "2i", 0.241, 0.2375, 0.8149], ["N", "2i", 0.4468, 0.5019, 0.2564], ["N", "2i", 0.4631, 0.1007, 0.2798], ["H", "2i", 0.0222, 0.489, 0.7708], ["H", "2i", 0.0363, 0.3278, 0.6453], ["H", "2i", 0.006, 0.3162, 0.3154], ["H", "2i", 0.117, 0.464, 0.4098], ["H", "2i", 0.2443, 0.7643, 0.2282], ["H", "2i", 0.2554, 0.8242, 0.7568], ["H", "2i", 0.3119, 0.7257, 0.3444], ["H", "2i", 0.3171, 0.9365, 0.6324], ["H", "2i", 0.3614, 0.0621, 0.3408], ["H", "2i", 0.3461, 0.5675, 0.6476], ["H", "2i", 0.4244, 0.3557, 0.4027], ["H", "2i", 0.4475, 0.4271, 0.7899], ["H", "2i", 0.4783, 1.0215, 0.7522], ["F", "2i", 0.0402, 0.0089, 0.3823], ["F", "2i", 0.1424, 0.7838, 0.5117], ["F", "2i", 0.1912, 0.1025, 0.4863]], "relaxed_in": "r²SCAN+rVV10", "starting_structure": "a measured one from the Crystallography Open Database"}, "ground_state": {"method": "r²SCAN+rVV10", "program": "dft", "energy_above_hull_meV_per_atom": 212, "magnetic_order": "antiferromagnetic"}, "notes_on_the_results": {"notes": ["Electrons, whose edge lies at the zone-boundary point k = (0.5, 0, 0): 50 mₑ at 2° from [110], 860 at 2° from [1−10] and 52000 normal to the ab plane, with a harmonic mean of 140. Their density-of-states mass, with all bands and valleys, is 19.4 mₑ. At the edge's own wavevector, the next band of its spin lies 0.46 eV higher. Among the states within 0.1 eV of the edge, that vertical distance falls to about 0.33 eV.", "Holes, whose edge lies at the zone-boundary point k = (0.5, 0.5, 0): 5.50 mₑ at 12° from a, 9.23 at 15° from the normal to the ac plane and 98000 normal to the ab plane, with a harmonic mean of 10.3. Their density-of-states mass, with all bands and valleys, is 6.12 mₑ. At the edge's own wavevector, the next band of its spin lies 0.22 eV lower. Among the states within 0.1 eV of the edge, that vertical distance falls to about 0.15 eV.", "The gap of these bands, 2.24 eV, is well under HSE06's, 3.84, but HSE06 can overstate the gaps of such compounds, so either may be the nearer.", "The remaining notes are on the crystal's structure and ground state.", "Its volume ends 6% smaller than in the measured structure from which it began. The calculation leaves out thermal and zero-point expansion."], "on_the_method": {"known_error": "We have no test on magnets or on bands as narrow as its electrons' and holes', whose masses depend strongly on the functional, and whose real carriers often hop as small polarons."}}, "run_times": {"this_property": ["r²SCAN+rVV10 single point with band energies, 5 runs (64 atoms, 72 k-points, spin-polarised): from 1.7 min (bands at 1 k-point) to 11 min (bands at 320 k-points) on 16 vCPUs (AMD EPYC), summing to 29 min.", "BoltzTraP2, band interpolation and Boltzmann transport (64 atoms, 8 bands, 86 irreducible k-points): 3 s on 4 vCPUs (AMD EPYC).", "Together these used 7.7 vCPU-hours."]}}